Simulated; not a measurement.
{"formula": "YCo4Ga", "space_group": "F-43m", "property": "magnetic ground state among collinear orders", "method": {"name": "r²SCAN", "program": "dft", "known_error": "On metals of V to Ni other than oxides and halides in our tests, it told rightly whether a magnet has a net moment or is an antiferromagnet in 82 of 96, made strong magnets' net moments 14% too large on average, and gave moments to 13 of 22 that have no magnetic order. Its competing phases and elements may have used any of our builds. Put on one zero, their energies agreed within 0.13 meV per atom in nine of ten, but about one magnetic run in fifty ended in another state."}, "notes": ["The moments are spins alone, and a site's is that within a sphere whose radius is about 0.4 of its atom's shortest bond.", "Moments that are too large can reverse the polarisation's sign, as they do in iron.", "r²SCAN puts the magnetic metals Cr, Fe and Co too low in energy beside many of their compounds, so one that has been made can seem unstable, most of all where that element is among its competing phases.", "In our tests r²SCAN made most magnetic metals' net moments too large, a few by over half. A weak moment can be several times too large, and even a large one may not be real."], "caution": "Some of these results are doubtful; see the notes after them.", "structure": {"cell": {"a": 6.954}, "sites": [["Y", "4a", 0, 0, 0], ["Co", "16e", 0.625, 0.625, 0.625], ["Ga", "4c", 0.25, 0.25, 0.25]], "relaxed_in": "r²SCAN", "starting_structure": "a calculated one from the Alexandria database"}, "values": {"magnetic_order": "ferromagnetic", "kind_of_order_is_decided_in_this_method": true, "net_moment_μB_per_formula_unit": 6.38, "magnetisation_T": 0.89, "site_moments_μB": {"Y": -0.23, "Co": 1.82}, "spin_polarisation_at_fermi_level_percent": -52, "list_of_orders": [{"order": "parallel spins", "energy_meV_per_magnetic_atom": 0}, {"order": "spins opposed in 1/4 of the Co–Co pairs at 2.46 Å and half at 4.26 Å", "energy_meV_per_magnetic_atom": 53}, {"order": "spins opposed in 1/3 of the Co–Co pairs at 2.46 Å and 2/3 at 4.26 Å", "energy_meV_per_magnetic_atom": 75}, {"order": "spins opposed in 2/3 of the Co–Co pairs at 2.46 Å and 1/3 at 4.26 Å", "energy_meV_per_magnetic_atom": 211}]}, "measured": ["Measured on YCo4Ga (alloy, P6/mmm): ordered moment 0.9 μB (for Co, 293 K, neutron powder diffraction).", "Measured on YCo4Ga (alloy, P6/mmm): ordered moment 1 μB (for Co, 293 K, neutron powder diffraction).", "Measured on YCo4Ga (alloy, P6/mmm): saturation moment per atom 0.7167 μB (4 K, magnetisation to 9 T)."], "ground_state": {"method": "r²SCAN", "program": "dft", "energy_above_hull_meV_per_atom": 153}, "notes_on_the_results": {"notes": ["By their coarse meshes of k-points, the list's energies can be several meV off.", "The polarisation is averaged over about 0.1 eV, and is negative since it favours the minority spin.", "Another structure of this formula, one built by analogy with a form of TbCo₄Ga, in space group P6/mmm, lies 129 meV per atom below the crystal.", "This is the lowest state found from eight collinear starts. The list's distances and energies, per Co, are from rougher runs with fewer k-points, on the structure relaxed from parallel spins. With the two compared states relaxed and with the full k-points, the best other state lies 33 meV per Co higher. The list leaves out further states, from +102 up.", "The best other state, which lay at +53 meV per Co in the rougher runs, has relaxed into a structure that differs from the ground state's by a strain of up to 4.4% and shifts of up to 0.16 Å. A start with parallel spins that is relaxed from there reaches no clearly lower form."]}}